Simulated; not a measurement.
{"formula": "Hf2Ni2AlBi", "space_group": "I-42d", "property": "electronic permittivity and Born charges", "method": {"name": "HSE06 perturbation theory, with the ions held, on the structure from r²SCAN", "program": "dft", "known_error": "In our tests of HSE06 on 19 crystals without moments, the electronic permittivity was typically 2% from the measured one, and at worst 35% too low."}, "notes": ["The structure's stability wasn't tested in HSE06.", "The values leave out spin–orbit coupling.", "The remaining notes are on the crystal's structure and ground state.", "Without spin–orbit coupling, the gap in r²SCAN of a compound of Pb, Bi or Po can be far wider than the real one, as it is in PbTe and Bi₂Te₃."], "caution": "Some of these results are doubtful; see the notes after them.", "values": {"electronic_permittivity": null, "refractive_index": null, "principal_refractive_indices": null, "birefringence": null, "reflectance_below_the_gap": null, "electronic_polarisability_Å3_per_formula_unit": null, "electronic_permittivity_tensor": null, "born_charges_e": null}, "structure": {"cell": {"a": 6.054, "c": 12.095}, "sites": [["Hf", "8c", 0, 0, 0.242], ["Ni", "8d", 0.2377, 0.25, 0.125], ["Al", "4a", 0, 0, 0], ["Bi", "4b", 0, 0, 0.5]], "relaxed_in": "r²SCAN", "starting_structure": "a calculated one from the Open Quantum Materials Database"}, "ground_state": {"method": "r²SCAN", "program": "dft", "energy_above_hull_meV_per_atom": 4, "magnetic_order": "none"}, "notes_on_the_results": {"notes": ["The numbers that follow are only as calculated, and are too unsure to count as results. The response to a field didn't converge with the k-points of our usual mesh, and no finer one was run.", "Electronic permittivity ε∞, with the ions held: 17.93 in the plane of a and b and 18.08 along c, with a mean of 17.98. Well below the gap and above the vibrations, the mean gives a refractive index of 4.240, and the birefringence is 0.017, with the higher index for a field along c.", "Born charges in e, as means over directions: Hf +2.74 (principal values +2.25, +2.78 and +3.19), Ni −3.51 (principal values −4.06, −3.51 and −2.98), Al +0.98, Bi +0.58.", "Where the gap without exact exchange is narrow or closed, as it is here, HSE06's electronic permittivity can be far off."]}, "run_times": {"this_property": ["HSE06 single point (12 atoms, 36 k-points): 22 s on 16 vCPUs (AMD EPYC).", "HSE06 DFPT permittivity and Born charges with their ground state (12 atoms, 36 k-points): 31 min on 16 vCPUs (Intel Xeon).", "Together these used 8.3 vCPU-hours."]}}